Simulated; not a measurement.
{"formula": "Y2Fe3Al9", "space_group": "C2/c", "property": "magnetic ground state among collinear orders", "method": {"name": "r²SCAN", "program": "dft", "known_error": "On metals of V to Ni other than oxides and halides in our tests, it told rightly whether a magnet has a net moment or is an antiferromagnet in 82 of 96, made strong magnets' net moments 14% too large on average, and gave moments to 13 of 22 that have no magnetic order. Its competing phases and elements may have used any of our builds. Put on one zero, their energies agreed within 0.13 meV per atom in nine of ten, but about one magnetic run in fifty ended in another state."}, "notes": ["The moments are spins alone, and a site's is that within a sphere whose radius is about 0.4 of its atom's shortest bond.", "A label such as Fe1 counts that element's sites, in the structure's order.", "r²SCAN puts the magnetic metals Cr, Fe and Co too low in energy beside many of their compounds, so one that has been made can seem unstable, most of all where that element is among its competing phases.", "Plain r²SCAN's moments in the antiferromagnetic metals that we tested were about right where the measured ones are large, but 1 to 2 μB too high where those are about 2 μB or less. Plain r²SCAN also gives moments, small or large, to many metals that have no magnetic order."], "caution": "Some of these results are doubtful; see the notes after them.", "structure": {"cell": {"a": 13.082, "b": 7.363, "c": 10.406, "beta": 114.99}, "sites": [["Y", "8f", 0.1715, 0.0773, 0.2482], ["Fe", "4c", 0.25, 0.25, 0], ["Fe", "8f", 0.0863, 0.2402, 0.5046], ["Al", "4e", 0, 0.3558, 0.25], ["Al", "8f", 0.0599, 0.085, 0.9276], ["Al", "8f", 0.0963, 0.4152, 0.0449], ["Al", "8f", 0.105, 0.3183, 0.7486], ["Al", "8f", 0.2236, 0.4139, 0.4328]], "relaxed_in": "r²SCAN", "starting_structure": "a calculated one from the Alexandria database"}, "values": {"magnetic_order": "antiferromagnetic", "kind_of_order_is_decided_in_this_method": true, "net_moment_μB_per_formula_unit": 0.0, "site_moments_μB": {"Fe1": [1.99, -1.99], "Fe2": [1.84, -1.84], "Al1": [0.04, -0.04]}, "list_of_orders": [{"order": "the ground state's order (spins opposed in all of the Fe2–Fe2 pairs at 4.13 Å, all of the Fe1–Fe2 pairs at 4.20 Å and none at 4.65 Å)", "energy_meV_per_magnetic_atom": -23}, {"order": "spins opposed in none of the Fe2–Fe2 pairs at 4.13 Å, all of the Fe1–Fe2 pairs at 4.20 Å and all at 4.65 Å", "energy_meV_per_magnetic_atom": -13.3}, {"order": "spins opposed in none of the Fe2–Fe2 pairs at 4.13 Å, all of the Fe1–Fe2 pairs at 4.20 Å and none at 4.65 Å", "energy_meV_per_magnetic_atom": -9.4}, {"order": "parallel spins", "energy_meV_per_magnetic_atom": 0}]}, "ground_state": {"method": "r²SCAN", "program": "dft", "energy_above_hull_meV_per_atom": 62}, "notes_on_the_results": {"notes": ["By their coarse meshes of k-points, the list's energies can be several meV off.", "Spins are opposed in all of the Fe2–Fe2 pairs at 4.18 Å and in all of the Fe1–Fe2 pairs at 4.21 Å. The spins form alternating (010) layers, 3.7 Å apart.", "This is the lowest state found from 24 collinear starts. The list's distances and energies, per Fe, are from rougher runs with fewer k-points, on the structure relaxed from parallel spins. With the two compared states relaxed and with the full k-points, this state lies 33 meV per Fe below parallel spins. The list leaves out further states, from −3.6 up."]}}